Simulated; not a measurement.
{"formula": "HfRh5As", "space_group": "P4/mmm", "property": "optical response and colour of a metal", "method": {"name": "r²SCAN", "program": "dft", "known_error": "In our tests on 21 metals, its reflectance near 633 nm missed the measured one by 4 percentage points in the median, but by 19 to 28 in copper, TiN and AuAl₂, and in an earlier test by 38 in VN."}, "notes": ["The spectrum is that of independent particles, without local fields or spin–orbit coupling. The free electrons' damping isn't calculated, but taken as 0.1 eV. The transitions between bands are smeared by 0.1 eV, and their lifetimes, which would smooth peaks and dips, are left out.", "A reflectance is a flat surface's at normal incidence, and the colour is that of its mirror reflection in daylight. They and ε are means over polarisations. The film is free-standing and has that mean ε, and the sunlight is AM1.5G. The sphere is far smaller than the wavelength, and a value for a range is a mean over photon energy. The dip is the lowest clear local minimum from 390 to 750 nm, and its place is only rough.", "The lowest plasmon is taken as the first energy at which ε₁ rises through zero with an ε₂ under 2, or under 5 if that zero is sharp. The strongest peak of energy loss can lie far higher. Over 8 eV ε₁ often grazes zero, so the plasmon can be many eV wide, and another zero could have counted. Its energy hasn't been tested against measurement."], "values": {"unscreened_plasma_energy_of_free_electrons_eV": 4.72, "least_unscreened_plasma_energy_over_polarisations_eV": 4.47, "polarisation_of_plasmon_and_onset": "along c", "lowest_plasmon_eV": 19.39, "interband_onset_eV": null, "reflectance_percent": {"450 nm": 60, "550 nm": 53, "633 nm": 51, "650 nm": 50}, "permittivity_at_633_nm": {"ε1": 6.3, "ε2": 21}, "dip_in_reflectance": {"wavelength_nm": 660, "reflectance_percent": 50}, "interband_ε2": {"0.5 eV": 58, "0.75 eV": 44, "1 eV": 39, "1.25 eV": 31, "1.5 eV": 21, "2 eV": 22, "3 eV": 15, "5 eV": 12}, "colour_CIELAB": {"L*": 78, "a*": 1, "b*": -5, "C*": 5}, "sunlight_absorbed_by_an_opaque_piece_percent": 40, "daylight_through_a_10_nm_film_percent": 19, "width_of_hyperbolic_range_eV": 0.0, "absorption_of_a_small_sphere_in_water_um2_per_um3": {"400 to 700 nm": 11, "700 to 1350 nm": 5.2}, "mean_interband_ε2_from_800_to_2500_nm": 38}, "structure": {"cell": {"a": 3.956, "c": 6.814}, "sites": [["Hf", "1a", 0, 0, 0], ["Rh", "1c", 0.5, 0.5, 0], ["Rh", "4i", 0, 0.5, 0.2857], ["As", "1d", 0.5, 0.5, 0.5]], "relaxed_in": "r²SCAN", "starting_structure": "a calculated one from the Alexandria database"}, "ground_state": {"method": "r²SCAN", "program": "dft", "energy_above_hull_meV_per_atom": 27, "magnetic_order": "none"}, "notes_on_the_results": {"notes": ["The free electrons' plasma energy is 4.72 eV (4.5 across c and 5.2 along c). The plasmon is given for light polarised along c, where the crystal conducts best. That polarisation's ε₁ first rises through zero at 1.81 eV, but with an ε₂ of 14 that is too damped to count as a plasmon. The lowest zero that is sharp, or has little loss, is the plasmon at 19.39 eV.", "Up to 8 eV, the mean ε₂ of the transitions between bands has a local peak of 27 at 2.6 eV. For light polarised along c, the ε₂ of the transitions between bands is already over 1 at 0.3 eV, the lowest energy that is looked at, so no onset is given. A clear window, in which it stays under 1 just above the plasmon, is looked for only where the plasmon lies under 5 eV.", "At 633 nm, depending on the polarisation, it reflects 53% across c and 46% along c, a contrast of 7 points.", "The absorption of a small sphere of it in water has no strong, clear peak between 0.5 and 5 eV, but rises to 44 μm² per μm³ by 5 eV. The sphere's plasmon needs ε₁ near −3.5 and a small ε₂.", "From 2.62 eV to 3.32 eV, ε₁ is negative for one polarisation and positive for another, and that is the widest of several such stretches. But to count as hyperbolic it has to be larger in size than ε₂ in both, and no such range is 0.05 eV wide. Within that stretch it comes nearest at 3.00 eV, where ε is −5.5 + 15i across c and 5.3 + 16i along c."]}, "run_times": {"this_property": ["r²SCAN single point with independent-particle optics (7 atoms, 576 k-points, 128 bands, k·p interpolation between the k-points): 2.0 min on 4 vCPUs (AMD EPYC)."]}}